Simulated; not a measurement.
{"material": "amorphous SiO₂/largely crystalline HfO₂ with an oxide layer of 75% Tb and 25% P", "family": "dipole layers between amorphous silica and largely crystalline hafnia", "design": {"dopant": "Tb", "codopant": "P", "share": 25}, "added_cations_1e14_per_cm2": {"P": 1.81, "Tb": 5.44}, "method": "Learned potentials made this structure. NEP89 quenched the two films, and PET-MAD relaxed them, and then, with every mass set to 25 u, melted the middle of the stack at 5000 K, held it at 3200 K for 4.5 ps, cooled it to 1400 K in 9 ps and then to 100 K, and relaxed it. r²SCAN in our DFT code at 500 eV (PAW, Γ point, dipole correction) then relaxed it for up to 12 steps, towards 0.12 eV/Å. Atoms tagged 0 stayed where the potentials put them, and those tagged 2 moved as one body. The undoped stacks' and crystalline oxides' values were calculated beforehand in our DFT code, with the same PAW files. A threshold shift is the vacuum step of a blank, which is the same stack with a layer of HfO₂, less this stack's. The learned potential is poor for open 4f shells, so it melted Y in place of Tb, and only the DFT relaxation tells the two apart. There Tb is trivalent, with its 4f electrons held in the core, so their levels are left out of the gap. In trials with P alone, no chain of bonds joined the silica to the hafnia in 3 of 16 cells. The shift of such a cell is that of two separate faces with the oxide between them, and not of a bonded gate stack.", "check_against_measurements": "This method missed its check: for six elements, differences between mean shifts were 0.32 V off, where 0.25 was allowed and predicting no change gives 0.44. That supports a large change's direction, and not its size. The other quantities are unchecked. No measured shift was compared for P. No measured shift was compared for Tb.", "limits": "There is no silicon channel, gate metal or fixed charge, and the layer was put at the interface by hand. The potentials have no explicit long-range electrostatics. PET-MAD's energies favour large dipoles more than r²SCAN's do, so it probably exaggerates differences between layers. The slab's free faces can set its gap. The melt's height is fixed by an assumed volume for each oxide, which the added thickness mostly repeats.", "note": "This is one small glass. Its step scatters from glass to glass by 0.6 to 1.2 V, depending on the layer, so only the mean of many is a prediction. A state's shares are as our DFT code divides it among the atoms, and another division would give other shares.", "caution": "Some of these results are doubtful; see the notes after them.", "zero_of_the_shifts": "The blank only adds HfO₂ to HfO₂, which should shift nothing, yet its vacuum step lies 0.26 ± 0.05 V from that of the stack with no layer, for an unknown cause. So the zero of these shifts is unsure by about that much, and those from the blank were mostly more negative than the measured ones.", "threshold_shift_of_all_cells_V": {"mean": -0.314, "standard_error": 0.079, "cells": 126, "mean_from_the_stack_with_no_layer": -0.048}, "r2SCAN": {"vacuum_step_hafnia_less_silica_eV": -1.287, "slab_gap_eV": 3.736, "highest_filled_state_shares": {"Si": 0.03, "O": 0.95, "Hf": 0.01, "Tb": 0.01, "P": 0.0}, "lowest_empty_state_shares": {"Si": 0.0, "O": 0.38, "Hf": 0.62, "Tb": 0.0, "P": 0.0}, "threshold_shift_V": -0.241, "largest_force_left_eV_per_angstrom": 0.11, "dopants": {"P": {"effective_coordination_number": 3.93, "oxygen_bond_angstrom": 1.543, "share_of_its_oxygens_on_Si": 0.0, "share_of_its_oxygens_on_Hf": 0.5}, "Tb": {"effective_coordination_number": 5.57, "oxygen_bond_angstrom": 2.295, "share_of_its_oxygens_on_Si": 0.32, "share_of_its_oxygens_on_Hf": 0.54}}, "Si_O_Si_bridges": 45, "oxygens_on_one_Si": 6, "O_O_bonds": 0}, "structure_from_the_learned_potentials": {"cell_angstrom": [10.5, 10.5, 30.0], "elements": "Si O O O O O O O O O Si O Si O O Si Si Si O O O O Si O O O O O Si O O Si O O O Si Si O O O O O O O O Si O Si O O Si Si Si O Si Si Si Si O O Si O O Si O O O Si O O Si O O O Hf Hf Hf O O Hf Hf O O O O Hf O O O Hf O O Hf O O O Hf O O Hf Hf Hf O Hf O O O O Hf O Hf O O O Hf Hf O O O O Hf O Hf O Hf O O O O Hf O O O O O O O Hf O O O O Hf Hf O O O O Tb Tb O O Tb Tb O O O O O P Tb O P O O Tb", "tags": "1011111110001011000010010010010011111100010010001011111110001100110001112112111111112222111212121212212112212222211121222121221212221121112112221111111111111111111111", "positions_angstrom": [[6.801, 4.061, 12.92], [1.604, 3.578, 8.875], [9.124, 1.563, 9.904], [9.854, 4.633, 9.796], [7.798, 3.928, 11.636], [7.972, 9.884, 10.347], [6.141, 10.059, 12.826], [4.055, 6.138, 10.941], [5.548, 9.235, 10.525], [5.848, 6.997, 9.238], [1.526, 3.075, 7.342], [8.261, 9.441, 5.61], [9.335, 4.361, 11.33], [1.726, 1.472, 7.276], [9.744, 8.362, 12.176], [10.19, 9.623, 13.099], [8.939, 3.014, 6.257], [4.393, 4.19, 7.284], [9.164, 0.213, 7.734], [5.529, 4.785, 6.225], [4.714, 1.39, 10.511], [5.599, 0.946, 6.439], [9.341, 0.075, 6.116], [1.358, 9.677, 12.763], [7.541, 5.536, 7.795], [2.897, 3.779, 6.678], [3.472, 3.561, 11.425], [0.413, 10.182, 5.854], [8.28, 0.438, 9.054], [1.171, 8.516, 10.368], [4.138, 5.215, 8.516], [7.196, 8.347, 6.243], [1.018, 6.467, 8.657], [7.306, 7.88, 12.006], [0.968, 0.773, 10.699], [10.078, 1.495, 11.222], [1.634, 9.863, 11.148], [6.091, 5.457, 13.154], [1.435, 9.415, 8.094], [3.192, 10.084, 6.206], [8.231, 4.339, 5.553], [9.83, 9.541, 14.64], [5.116, 2.912, 7.98], [6.744, 0.899, 8.769], [8.465, 6.974, 9.943], [7.1, 5.345, 6.235], [7.702, 2.66, 7.28], [7.386, 6.855, 8.739], [3.234, 9.92, 10.976], [7.171, 6.848, 5.555], [0.916, 4.997, 9.488], [4.337, 6.528, 9.418], [4.356, 2.288, 11.825], [5.706, 2.86, 12.566], [4.525, 10.345, 10.031], [8.74, 7.247, 11.552], [6.826, 9.363, 11.508], [1.708, 10.411, 6.838], [7.702, 8.119, 7.772], [9.097, 1.572, 5.465], [3.025, 5.115, 11.707], [2.959, 5.546, 13.218], [4.488, 10.1, 8.435], [6.295, 1.896, 7.577], [9.6, 0.516, 12.44], [10.209, 3.03, 11.778], [5.653, 8.899, 6.26], [4.717, 10.113, 6.826], [10.487, 3.394, 6.768], [1.617, 5.273, 10.904], [1.696, 7.973, 8.932], [3.294, 7.676, 8.902], [4.815, 5.934, 24.535], [4.2, 8.125, 18.014], [5.112, 6.096, 18.213], [6.253, 9.437, 23.008], [2.498, 4.001, 16.7], [1.17, 2.402, 20.844], [6.523, 7.565, 18.811], [7.982, 0.63, 20.533], [5.568, 9.383, 18.703], [4.063, 0.318, 18.993], [1.735, 3.906, 18.667], [3.897, 2.614, 17.58], [2.373, 5.936, 24.484], [1.003, 2.436, 23.003], [10.065, 9.436, 24.535], [5.139, 0.687, 22.717], [6.469, 2.411, 20.834], [2.324, 0.787, 20.391], [8.999, 2.272, 20.265], [10.388, 7.686, 22.72], [7.769, 7.675, 20.416], [5.14, 7.685, 22.721], [7.213, 3.497, 14.412], [10.389, 4.187, 22.719], [0.704, 7.69, 20.096], [2.373, 2.436, 24.476], [1.262, 7.915, 18.272], [8.919, 4.184, 24.112], [6.256, 2.436, 23.013], [7.665, 4.035, 20.141], [10.065, 5.935, 24.534], [5.081, 2.362, 19.167], [1.304, 9.512, 20.874], [5.139, 4.185, 22.72], [2.414, 0.684, 22.521], [1.485, 2.263, 16.431], [1.004, 5.937, 23.009], [2.373, 9.44, 24.481], [3.667, 4.183, 24.109], [7.624, 2.438, 24.491], [7.667, 4.181, 22.528], [6.332, 9.504, 20.67], [2.524, 4.325, 20.414], [2.64, 7.815, 16.616], [7.666, 0.691, 22.528], [9.436, 6.844, 19.981], [7.666, 7.686, 22.527], [4.814, 9.435, 24.532], [3.667, 0.684, 24.106], [1.328, 5.936, 20.868], [6.253, 5.934, 23.01], [6.774, 0.946, 18.776], [3.668, 7.684, 24.11], [7.624, 9.439, 24.481], [3.676, 2.495, 20.495], [2.417, 4.187, 22.522], [8.928, 9.468, 20.135], [8.918, 7.685, 24.111], [10.067, 2.434, 24.532], [10.388, 0.685, 22.717], [8.738, 4.036, 18.4], [0.871, 7.242, 15.545], [4.814, 2.433, 24.535], [4.162, 0.473, 15.599], [1.378, 0.796, 18.657], [2.733, 0.856, 17.016], [7.624, 5.937, 24.483], [8.926, 0.653, 17.436], [3.419, 5.901, 16.939], [2.416, 7.685, 22.526], [1.004, 9.436, 23.007], [8.919, 0.685, 24.111], [1.83, 9.684, 16.38], [9.442, 7.004, 17.01], [6.9, 5.837, 20.83], [3.894, 3.834, 15.235], [5.219, 2.24, 14.779], [10.187, 9.116, 16.656], [6.068, 5.686, 16.5], [9.359, 5.486, 15.096], [10.499, 2.601, 18.631], [4.568, 5.888, 14.584], [6.902, 1.925, 16.496], [0.708, 5.054, 16.635], [3.801, 7.998, 14.98], [6.113, 4.079, 18.788], [6.746, 9.876, 17.015], [7.412, 0.743, 17.286], [4.066, 9.803, 13.652], [3.802, 1.406, 13.068], [10.327, 6.178, 16.046], [9.368, 5.828, 12.071], [3.989, 5.372, 19.7], [7.803, 4.477, 16.334]]}, "structure_after_r2SCAN": {"cell_angstrom": [10.5, 10.5, 30.0], "elements": "Si O O O O O O O O O Si O Si O O Si Si Si O O O O Si O O O O O Si O O Si O O O Si Si O O O O O O O O Si O Si O O Si Si Si O Si Si Si Si O O Si O O Si O O O Si O O Si O O O Hf Hf Hf O O Hf Hf O O O O Hf O O O Hf O O Hf O O O Hf O O Hf Hf Hf O Hf O O O O Hf O Hf O O O Hf Hf O O O O Hf O Hf O Hf O O O O Hf O O O O O O O Hf O O O O Hf Hf O O O O Tb Tb O O Tb Tb O O O O O P Tb O P O O Tb", "tags": "1011111110001011000010010010010011111100010010001011111110001100110001112112111111112222111212121212212112212222211121222121221212221121112112221111111111111111111111", "positions_angstrom": [[6.91, 3.919, 12.246], [1.604, 3.578, 8.875], [9.141, 1.526, 9.897], [9.927, 4.698, 9.629], [7.896, 3.74, 10.983], [8.007, 9.819, 10.254], [6.557, 10.35, 12.797], [3.963, 6.198, 10.944], [5.502, 9.418, 10.782], [5.848, 6.997, 9.238], [1.526, 3.075, 7.342], [8.261, 9.441, 5.61], [9.394, 4.31, 11.105], [1.726, 1.472, 7.276], [9.724, 8.259, 12.163], [10.223, 9.54, 13.044], [8.939, 3.014, 6.257], [4.393, 4.19, 7.284], [9.164, 0.213, 7.734], [5.529, 4.785, 6.225], [4.412, 1.434, 10.223], [5.599, 0.946, 6.439], [9.341, 0.075, 6.116], [1.353, 9.59, 12.664], [7.541, 5.536, 7.795], [2.897, 3.779, 6.678], [3.403, 3.579, 11.332], [0.413, 10.182, 5.854], [8.28, 0.438, 9.054], [1.115, 8.444, 10.304], [4.138, 5.215, 8.516], [7.196, 8.347, 6.243], [1.116, 6.451, 8.554], [7.282, 7.943, 12.0], [0.996, 0.737, 10.638], [10.122, 1.464, 11.186], [1.59, 9.793, 11.07], [6.254, 5.348, 12.293], [1.435, 9.415, 8.094], [3.192, 10.084, 6.206], [8.231, 4.339, 5.553], [9.951, 9.456, 14.588], [5.116, 2.912, 7.98], [6.744, 0.899, 8.769], [8.448, 6.978, 9.938], [7.1, 5.345, 6.235], [7.702, 2.66, 7.28], [7.386, 6.855, 8.739], [3.186, 9.793, 10.88], [7.171, 6.848, 5.555], [0.991, 5.032, 9.43], [4.332, 6.53, 9.417], [4.284, 2.283, 11.596], [5.815, 2.716, 11.989], [4.448, 10.35, 9.996], [8.676, 7.178, 11.551], [6.977, 9.474, 11.496], [1.708, 10.411, 6.838], [7.702, 8.119, 7.772], [9.097, 1.572, 5.465], [2.98, 5.111, 11.71], [3.041, 5.371, 13.264], [4.488, 10.1, 8.435], [6.295, 1.896, 7.577], [9.639, 0.456, 12.385], [10.274, 3.023, 11.674], [5.653, 8.899, 6.26], [4.717, 10.113, 6.826], [10.487, 3.394, 6.768], [1.571, 5.311, 10.908], [1.722, 7.964, 8.88], [3.327, 7.702, 8.877], [5.608, 5.68, 23.794], [4.816, 7.897, 17.324], [5.702, 5.921, 17.514], [7.047, 9.184, 22.267], [3.096, 3.774, 15.907], [1.905, 2.175, 20.117], [7.138, 7.34, 18.116], [8.69, 0.394, 19.743], [6.213, 9.152, 17.969], [4.697, 0.061, 18.324], [2.45, 3.665, 17.922], [4.522, 2.359, 16.88], [3.166, 5.682, 23.743], [1.796, 2.183, 22.262], [10.859, 9.182, 23.794], [5.932, 0.433, 21.976], [7.193, 2.178, 20.095], [3.033, 0.526, 19.67], [9.705, 2.032, 19.554], [11.181, 7.433, 21.979], [8.447, 7.426, 19.67], [5.933, 7.431, 21.98], [7.491, 3.457, 13.708], [11.182, 3.933, 21.978], [1.396, 7.401, 19.519], [3.166, 2.183, 23.735], [1.924, 7.673, 17.704], [9.712, 3.931, 23.371], [7.05, 2.182, 22.272], [8.386, 3.798, 19.41], [10.859, 5.682, 23.794], [5.75, 2.192, 18.424], [2.026, 9.257, 20.177], [5.932, 3.931, 21.98], [3.208, 0.43, 21.78], [2.071, 2.023, 15.775], [1.798, 5.683, 22.268], [3.166, 9.186, 23.74], [4.46, 3.93, 23.368], [8.417, 2.185, 23.75], [8.46, 3.928, 21.787], [7.083, 9.267, 19.951], [3.227, 4.004, 19.678], [3.142, 7.561, 15.979], [8.46, 0.438, 21.787], [10.133, 6.556, 19.436], [8.459, 7.432, 21.786], [5.607, 9.181, 23.791], [4.46, 0.43, 23.366], [2.096, 5.658, 20.154], [7.046, 5.681, 22.27], [7.36, 0.735, 18.042], [4.461, 7.431, 23.369], [8.417, 9.186, 23.74], [4.388, 2.222, 19.799], [3.21, 3.934, 21.781], [9.615, 9.211, 19.185], [9.712, 7.432, 23.37], [10.86, 2.181, 23.791], [11.181, 0.432, 21.976], [9.46, 3.841, 17.713], [1.302, 7.096, 15.04], [5.608, 2.18, 23.794], [4.785, 0.123, 15.118], [1.973, 0.494, 18.001], [3.313, 0.611, 16.396], [8.417, 5.683, 23.742], [9.589, 0.53, 16.947], [3.994, 5.666, 16.303], [3.21, 7.432, 21.785], [1.797, 9.182, 22.266], [9.713, 0.432, 23.37], [2.385, 9.445, 15.756], [10.026, 6.754, 16.631], [7.582, 5.593, 20.101], [4.608, 3.563, 14.607], [5.895, 1.797, 14.133], [10.756, 8.904, 16.477], [6.65, 5.554, 15.824], [9.815, 5.315, 14.657], [11.183, 2.393, 17.86], [5.127, 5.694, 14.063], [7.655, 1.656, 15.739], [1.287, 4.838, 16.006], [4.312, 7.77, 14.375], [6.895, 3.811, 17.956], [7.508, 9.618, 16.347], [8.106, 0.509, 16.614], [4.326, 9.603, 13.191], [3.945, 1.292, 12.817], [10.835, 5.976, 15.572], [9.228, 5.696, 11.984], [4.773, 4.943, 18.978], [8.274, 4.164, 15.736]]}, "notes_on_the_results": {"known_limit": "Where our DFT code holds a lanthanide's 4f shell in the core, it uses pslibrary's PAW files with an added f projector. That projector was set by agreement with VASP, so a repeat in VASP isn't wholly independent. "}, "run_times": ["melt and quench of 2 cells with the learned potential PET-MAD, 64 runs (166 atoms): 2,420 to 5,360 s each on 4 vCPUs (AMD EPYC, Intel Xeon).", "r²SCAN relaxation in our DFT code, 128 runs (166 atoms): 146 to 1,028 s each on 16 vCPUs (AMD EPYC, Intel Xeon).", "HSE06 single point in our DFT code, 4 runs (166 atoms): 544 to 955 s each on 16 vCPUs (AMD EPYC, Intel Xeon)."]}